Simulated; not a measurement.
{"formula": "Y4NiTeSe2", "space_group": "P2/m", "property": "relaxed structure and formation energy", "method": {"name": "r²SCAN+rVV10", "program": "dft", "known_error": "On compounds with a large volume per atom in our tests, it missed measured formation enthalpies by 0.06 eV per atom and volumes by 1.7% on average. Its competing phases and elements may have used any of our builds. Put on one zero, their energies agreed within 0.13 meV per atom in nine of ten, but about one magnetic run in fifty ended in another state."}, "notes": ["A learned potential took the relaxation's first steps, and DFT finished it. No distortion of lower symmetry was looked for, except any that an order of spins or orbitals brings, so the crystal may be unstable against one.", "The values with spin–orbit coupling rest on a further run, with no atom moved. All the others leave it out.", "The hull is built from a list of measured and predicted phases of these elements, in the same method. Most of those were relaxed by a learned potential and then loosely by DFT, which in a few left the potential's cell as it was.", "In our tests the cohesive energies of 22 transition metals missed by 0.4 eV per atom on average, and a compound carries its elements' errors in proportion.", "The states at the Fermi level are averaged over about 0.1 eV.", "A label such as Y1 counts that element's sites, in the structure's order.", "Our list of phases has no other structure of this formula, so none was compared."], "structure": {"cell": {"a": 7.206, "b": 4.011, "c": 7.255, "beta": 108.41}, "sites": [["Y", "2m", 0.2528, 0, 0.774], ["Y", "2n", 0.2295, 0.5, 0.2182], ["Ni", "1a", 0, 0, 0], ["Te", "1f", 0, 0.5, 0.5], ["Se", "1e", 0.5, 0.5, 0], ["Se", "1g", 0.5, 0, 0.5]], "relaxed_in": "r²SCAN+rVV10", "before_relaxation": {"source": "a calculated one from the Alexandria database", "space_group": "P2/m", "cell": {"a": 7.257, "b": 4.043, "c": 7.291, "beta": 108.39}, "sites": [["Y", "2m", 0.255, 0, 0.7737], ["Y", "2n", 0.2316, 0.5, 0.2195], ["Ni", "1a", 0, 0, 0], ["Te", "1f", 0, 0.5, 0.5], ["Se", "1e", 0.5, 0.5, 0], ["Se", "1g", 0.5, 0, 0.5]]}}, "values": {"formation_energy_eV_per_atom": -1.456, "energy_above_hull_meV_per_atom": 97, "cohesive_energy_eV_per_atom": 5.23, "band_gap_eV": 0.0, "states_at_fermi_level_per_eV_per_atom": 0.59, "unenhanced_sommerfeld_coefficient_mJ_per_K2_per_mol_of_atoms": 1.39, "density_g_per_cm3": 5.84, "volume_Å3_per_atom": 24.87, "magnetic_order": "none", "formation_energy_with_spin_orbit_eV_per_atom": -1.454, "band_gap_with_spin_orbit_eV": 0.0, "states_at_fermi_level_with_spin_orbit_per_eV_per_atom": 0.59, "dimensions_of_bonding": 3, "is_polar": false, "nearest_neighbours_Å": {"Y–Ni": 2.76, "Y–Se": 2.84, "Y–Te": 3.0}, "neighbours": {"Y1": "1 Ni at 2.81 Å, 3 Se (2 at 2.84 and 1 at 3.06 Å) and 2 Te at 3.00 Å", "Y2": "2 Ni at 2.76 Å, 3 Se (1 at 2.87 and 2 at 3.08 Å) and 1 Te at 3.01 Å", "Ni": "6 Y (4 at 2.76 and 2 at 2.81 Å) [octahedron, angles 87 to 93°]", "Te": "6 Y (4 at 3.00 and 2 at 3.01 Å)", "Se1": "6 Y (4 at 2.84 and 2 at 2.87 Å)", "Se2": "6 Y (2 at 3.06 and 4 at 3.08 Å)"}, "shortest_distances_of_other_pairs_Å": {"Y–Y": 3.79}, "lowest_mixture_of_other_formulas": [{"formula": "Y6NiSe5", "space_group": "C2/m", "share_of_atoms": 0.6, "formation_energy_eV_per_atom": -1.818, "structure_is_from": "Alexandria"}, {"formula": "Y6NiTe5", "space_group": "C2/m", "share_of_atoms": 0.3, "formation_energy_eV_per_atom": -1.422, "structure_is_by_analogy": true}, {"formula": "YNi", "space_group": "Pnma", "share_of_atoms": 0.1, "formation_energy_eV_per_atom": -0.363, "structure_is_from": "the Materials Project"}], "energy_above_that_mixture_meV_per_atom": 97}, "notes_on_the_results": {"notes": ["Through its 2 Te and 3 Se, Y1 shares edges with 8 Y, and corners with 9 Y (Y–Se/Te–Y 84 to 180°). Through its 1 Te and 3 Se, Y2 shares edges with 5 Y, and corners with 10 Y (Y–Se/Te–Y 81 to 180°). That count leaves out Ni.", "The formation energy is relative to hcp Y (ferromagnetic in r²SCAN+rVV10, unlike the real metal; the moments lower that metal by about 40 meV per Y atom), ferromagnetic fcc Ni, trigonal Te and trigonal Se.", "No lower state came from starting with parallel or opposed spins."]}, "run_times": {"relaxation_and_ground_state": ["The learned potential PET-OMat, first guess at the structure, which DFT may not use (8 atoms): 8 s on 4 vCPUs (Intel Xeon).", "r²SCAN+rVV10 single point, 4 runs (8 atoms): from 16 s (240 k-points, light settings) to 33 s (54 k-points, spin-polarised) on 4 vCPUs (AMD EPYC), summing to 84 s.", "r²SCAN+rVV10 single point, 9 runs: from 9 s (8 atoms, 240 k-points, spin-polarised, light settings) to 40 s (16 atoms, 120 k-points, spin-polarised, light settings) on 16 vCPUs (AMD EPYC), summing to 2.8 min.", "r²SCAN+rVV10 relaxation (8 atoms, 224 k-points, 6 steps): 16 s on 16 vCPUs (AMD EPYC).", "r²SCAN+rVV10 single point with band energies (8 atoms, 240 k-points, bands at 324 k-points): 13 s on 16 vCPUs (AMD EPYC).", "r²SCAN+rVV10 single point with density of states (8 atoms, 96 k-points, 768-point k-mesh for the density of states): 11 s on 16 vCPUs (AMD EPYC).", "r²SCAN+rVV10+SOC single point with density of states (8 atoms, 96 k-points, 768-point k-mesh for the density of states): 31 s on 16 vCPUs (AMD EPYC).", "Together these used 70 vCPU-minutes."]}}